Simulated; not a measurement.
{"formula": "CaRhIr2Ga4", "space_group": "R-3m", "property": "orbital make-up of the electronic states", "method": {"name": "r²SCAN, with Löwdin's projections of the states", "program": "our DFT code", "known_error": "In our tests on 61 crystals, our DFT code and VASP agreed within 0.05 eV on a centre and 1 point on a share nine times in ten, but another choice of orbitals often changes a share by 10 to 60% of itself, and typically moves a centre by 0.1 eV, or by 0.3 for an early metal's d and 0.7 for a metal's p."}, "notes": ["Our DFT code projects the states on free atoms' orbitals, made orthogonal by Löwdin's method, and our own script averages over energy, so counts and shares are approximate.", "A shell's centre is the mean energy of the middle 80% of its filled states, over all its element's atoms, and its marks are the means around their 10% and 90% points. Its count includes its share of the bonds, so a formally empty shell has one too.", "Energies are from the Fermi level, and states are counted down to −12 eV, or −17 for Ga 4s and Ga 4p. A shell may have gaps between its marks, so its centre is a mean and needn't be a level. Weight in a distant band can pull a mark far out, and the centre too.", "Densities of states are of both spins, and are converged to about 5%, except beside narrow peaks and in dips. Those at the Fermi level are averaged over about 0.1 eV, so beside a steep edge they take in its tail.", "The rest of the states lies in shells that aren't named, such as most elements' outer s, or in no orbital, as between the atoms. Most metals' empty p shells aren't projected on, so their neighbours' counts and shares take in part of that weight.", "The empty d shell of Ca is projected on for the shares, and not for the counts.", "The d shell of Ca is wide enough to take in part of the neighbours' states, so its weight at the Fermi level can be too high.", "These states are calculated without spin–orbit coupling, which would split Ir 5d."], "structure": {"cell": {"a": 4.205, "c": 26.245}, "sites": [["Ca", "3a", 0, 0, 0], ["Rh", "3b", 0, 0, 0.5], ["Ir", "6c", 0, 0, 0.236], ["Ga", "6c", 0, 0, 0.1324], ["Ga", "6c", 0, 0, 0.4032]], "relaxed_in": "r²SCAN", "starting_structure": "a calculated one from the Alexandria database"}, "values": {"filled_shells": {"Rh 4d": {"electrons_per_atom": 8.4, "centre_eV": -3.21, "lower_mark_eV": -6.1, "upper_mark_eV": -1.5}, "Ir 5d": {"electrons_per_atom": 8.1, "centre_eV": -3.03, "lower_mark_eV": -5.5, "upper_mark_eV": -1.4}, "Ga 4s": {"electrons_per_atom": 1.1, "centre_eV": -7.32, "lower_mark_eV": -10.1, "upper_mark_eV": -2.7}, "Ga 4p": {"electrons_per_atom": 2.2, "centre_eV": -4.04, "lower_mark_eV": -8.5, "upper_mark_eV": -1.1}}, "states_at_the_fermi_level_per_eV_per_atom": 0.37, "mean_states_per_eV_per_atom_in_ranges_from_the_fermi_level": {"−1.5 to 0 eV": 0.35, "−0.3 to 0 eV": 0.19, "0 to 0.3 eV": 0.47, "0 to 1.5 eV": 0.43}, "shares_at_the_fermi_level_percent": {"Ir 5d": 30, "Ga 4p": 27, "Ca 3d": 17, "Rh 4d": 14, "Ga 4s": 6, "the rest": 6}, "states_at_the_fermi_level_per_eV_per_atom_of_its_element": {"Ca 3d": 0.51, "Rh 4d": 0.43, "Ir 5d": 0.45, "Ga 4s": 0.047, "Ga 4p": 0.2}}, "ground_state": {"method": "r²SCAN", "program": "our DFT code", "energy_above_hull_meV_per_atom": 52, "magnetic_order": "none"}, "notes_on_the_results": {"notes": ["Within 1.5 eV of the Fermi level the density of states, per eV and atom and averaged over about 0.1 eV, is highest (0.73) at the lower end of that range. Within 1.5 eV of the Fermi level it is lowest (0.15) at −0.20 eV."]}, "run_times": {"this_property": ["Our DFT code, r²SCAN single point with density of states, 2 runs (8 atoms, 10×10×10 k-mesh, 18×18×18 k-mesh for the density of states): 22 to 52 s each on 16 vCPUs.", "Of these, the runs added for the analysis of the shells (methods run: r²SCAN) used 14 vCPU-minutes.", "Of these, the runs added for the analysis of the Fermi level (methods run: r²SCAN) used 5.9 vCPU-minutes.", "A calculation may also rest on runs that weren't added for it."]}}